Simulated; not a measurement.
{"formula": "BrF3", "space_group": "Cmc2_1", "property": "band gap", "method": {"name": "HSE06, without phonons or spin–orbit coupling, but for the values that name the coupling", "program": "dft"}, "notes": ["Coordinates of k are in the reciprocal axes of the conventional cell."], "values": {"band_gap_eV": 4.07, "gap_type": "indirect", "valence_top_at": "zone-boundary point k = (0, 1, 0)", "conduction_bottom_at": "Γ", "least_direct_gap_eV": 4.38, "least_direct_gap_at": "zone-boundary point k = (0, 1, 0)", "band_gap_with_spin_orbit_eV": 4.02}, "structure": {"cell": {"a": 5.159, "b": 7.319, "c": 6.318}, "sites": [["Br", "4a", 0, 0.1582, 0], ["F", "4a", 0, 0.0805, 0.6562], ["F", "4a", 0, 0.2569, 0.2541], ["F", "4a", 0, 0.3847, 0.8897]], "relaxed_in": "r²SCAN+rVV10", "starting_structure": "a measured one from the Crystallography Open Database"}, "ground_state": {"method": "r²SCAN+rVV10", "program": "dft", "energy_above_hull_meV_per_atom": 0, "band_gap_eV": 2.76, "magnetic_order": "none"}, "notes_on_the_results": {"notes": ["The gap with spin–orbit coupling is HSE06's, less the 0.05 eV that the coupling takes from the gap in r²SCAN on this structure.", "The remaining notes are on the crystal's structure and ground state.", "Its volume ends 7% smaller than in the measured structure from which it began. The calculation leaves out thermal and zero-point expansion."], "on_the_method": {"known_error": "In our tests on ten ionic halides to which it gave 4 to 6 eV, HSE06 was 1.1 to 2.6 eV narrower than the measured band gap."}}, "run_times": {"this_property": ["HSE06 single point with band energies (8 atoms, 108 k-points, bands at 3 k-points): 15 s on 16 vCPUs (AMD EPYC).", "r²SCAN single point, 2 runs (8 atoms): 7 s (96 k-points) and 9 s (294 k-points) on 4 vCPUs (AMD EPYC).", "r²SCAN single point with band energies, 2 runs (8 atoms, 96 k-points): 6 s (bands at 8 k-points) and 11 s (bands at 110 k-points) on 4 vCPUs (AMD EPYC).", "r²SCAN+SOC single point with band energies (8 atoms, 96 k-points, with a search for the band edges over many further k-points): 12 s on 16 vCPUs (AMD EPYC).", "Together these used 9.4 vCPU-minutes.", "Of these, the runs added for a study of the band edges with spin–orbit coupling (methods run: r²SCAN, r²SCAN+SOC) used 5.4 vCPU-minutes.", "A calculation may also rest on runs that weren't added for it."]}}